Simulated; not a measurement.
{"formula": "FeNiRhIr", "space_group": "Pmm2", "property": "magnetocrystalline anisotropy and orbital moments", "method": {"name": "r²SCAN with spin–orbit coupling, in the projected form, by second variation, summed by tetrahedra", "program": "dft", "known_error": "On 20 ferromagnetic metals in our tests, given their measured structures and orders, it had the measured easy direction for 16 and the anisotropy constant within a factor of two for 10, but another order can reverse its sign. r²SCAN has no unique form for spins that can tilt. On 60 random magnets with small cells, in the DFT code but with smearing, older PAW data and coarser k-meshes, the spin–orbit part in its multicollinear form, which we trust less, differed from the projected form's by a median of 21%, and had the other sign for 6. In the projected form, second variation came within 10% of self-consistent runs for 56 of the 58 of those that had both."}, "notes": ["With so heavy an element, second variation can be a third off a self-consistent result.", "The anisotropy is for 0 K, and includes the dipolar energy. We haven't tested the orbital moments against measurements.", "The remaining notes are on the crystal's structure and ground state.", "r²SCAN puts the magnetic metals Cr, Fe and Co too low in energy beside many of their compounds, so one that has been made can seem unstable, most of all where that element is among its competing phases.", "r²SCAN can give a metal moments that are too large, or that the real one lacks, and can choose the wrong order."], "values": {"anisotropy_constant_MJ_per_m3": 1.02, "anisotropy_energy_meV_per_magnetic_atom": 0.16, "easy_axis": "b", "hard_axis": "a", "direction_is_clear_of_the_k_point_error": true, "orbital_moments_μB": {"spins along b": {"Fe": 0.062, "Ni": 0.052}, "spins along c": {"Fe": 0.08, "Ni": 0.031}}}, "structure": {"cell": {"a": 2.728, "b": 3.462, "c": 5.408}, "sites": [["Fe", "1a", 0, 0, 0], ["Ni", "1a", 0, 0, 0.4968], ["Rh", "1d", 0.5, 0.5, 0.7455], ["Ir", "1d", 0.5, 0.5, 0.2504]], "relaxed_in": "r²SCAN", "starting_structure": "a calculated one from the Alexandria database"}, "ground_state": {"method": "r²SCAN", "program": "dft", "energy_above_hull_meV_per_atom": 54, "magnetic_order": "antiferromagnetic"}, "notes_on_the_results": {"notes": ["In the calculated order, spins are parallel out to 2.69 Å, and opposed in all of the Fe–Fe pairs at 2.73 Å and in all of the Ni–Ni pairs at 2.73 Å. The real crystal's pattern can be another.", "Spin–orbit coupling is added to the collinear state by second variation. In r²SCAN the spin moments within atomic spheres are Fe ±3.14, Ni ±0.92 μB. The magnetic atoms are taken to be those of Fe and Ni.", "The easiest direction is b. Spins along c cost 0.162 meV per magnetic atom more, and along a, the hardest, 1.036. The barrier between the first two is K = 1.02 MJ/m³, to within about 0.22 from the k-points and how they are summed.", "In meV per magnetic atom, the energy along c less that along b is made of +0.238 from spin–orbit coupling in second variation with smearing, −0.069 from removing the smearing and −0.006 from the dipolar fields between the atoms (without a sample's shape). Half the change in each element's spin–orbit energy is Fe −0.199, Ni +0.037, Rh +0.071, Ir +0.411. That splits what two elements cause together equally between them, and would add up to the first part if second order were exact. Here the shares add up to +0.321, which is far from it, so they are at best a rough guide to which element causes the anisotropy.", "Orbital moments are means over a site's atoms, projected on orthogonalised (Löwdin) atomic orbitals, in second variation, and positive where parallel to the atom's spin.", "The dipolar part is summed over the spin density of the run without spin–orbit coupling. It leaves out each atom's field on itself, taking an atom to be all the points that lie nearest to it.", "In its projected form, r²SCAN sees the spin density only along the direction that is being tested, so a tilt of the spins away from that direction has no exchange field.", "The finest k-mesh has 11,664 points. The directions' energies are summed on it by tetrahedra, which have no smearing but converge more slowly with the k-mesh. The density, the spin and orbital moments and the elements' shares have a Gaussian smearing of 0.1 eV. The PAW data and the cutoff, of 627 eV, are the defaults of the DFT code."]}, "run_times": {"this_property": ["r²SCAN single point (8 atoms, 432 k-points, spin-polarised): 26 s on 8 vCPUs (Intel Xeon).", "NumPy and SciPy, dipolar sum over the spin density: 2 s on 8 vCPUs (Intel Xeon).", "r²SCAN single point with force-theorem magnetic anisotropy, continued from the converged state, 2 runs (8 atoms, 432 k-points, spin-polarised): 4.2 min (3,456-point k-mesh for the non-self-consistent bands) and 11 min (11,664-point k-mesh for the non-self-consistent bands) on 8 vCPUs (Intel Xeon).", "Together these used 2.1 vCPU-hours."]}}